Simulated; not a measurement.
{"material": "amorphous SiO₂/largely crystalline HfO₂ with an oxide layer of Cs, at 3.6×10¹⁴ cations/cm²", "family": "thinner and thicker dipole layers between amorphous silica and largely crystalline hafnia", "design": {"dopant": "Cs", "codopant": null, "share": 50, "cations": 4}, "added_cations_1e14_per_cm2": {"Cs": 3.63}, "method": "Learned potentials made this structure. NEP89 quenched the two films, and PET-MAD relaxed them, and then, with every mass set to 25 u, melted the middle of the stack at 5000 K, held it at 3200 K for 4.5 ps, cooled it to 1400 K in 9 ps and then to 100 K, and relaxed it. r²SCAN at 500 eV (PAW, Γ point, dipole correction) then relaxed it for up to 12 steps, towards 0.12 eV/Å. Atoms tagged 0 stayed where the potentials put them, and those tagged 2 moved as one body. The undoped stacks' and crystalline oxides' values were calculated beforehand in the DFT code, with the same PAW files. A threshold shift is the vacuum step of a blank, which is the same stack with a layer of HfO₂, less this stack's. The blank's layer has as many cations as this one. What HSE06 adds to the blank is taken from a blank with eight. No cell was tested for whether bonds still join the silica to the hafnia.", "check_against_measurements": "At this dose the method failed its check. With La, Al and Y, mean shifts from the blank were 0.165 V off, where predicting no shift gives 0.166, though the three came out in the measured order. From the stack with no layer, which wasn't the check's zero, they were 0.05 V off. The measured values were interpolated or scaled from other doses, and the other elements and quantities are unchecked at this one. No measured shift was compared for Cs.", "limits": "There is no silicon channel, gate metal or fixed charge, and the layer was put at the interface by hand. The potentials have no explicit long-range electrostatics. PET-MAD's energies favour large dipoles more than r²SCAN's do, so it probably exaggerates differences between layers. The slab's free faces can set its gap. The melt's height is fixed by an assumed volume for each oxide, which the added thickness mostly repeats.", "note": "This is one small glass. Its step scatters from glass to glass by 0.6 to 1.2 V, depending on the layer, so only the mean of many is a prediction. A state's shares are as the DFT code divides it among the atoms, and another division would give other shares.", "zero_of_the_shifts": "The blank only adds HfO₂ to HfO₂, which should shift nothing, yet its vacuum step lies 0.21 ± 0.05 V from that of the stack with no layer, for an unknown cause. So the zero of these shifts is unsure by about that much, and those from the blank were mostly more negative than the measured ones.", "threshold_shift_of_all_cells_V": {"mean": -1.535, "standard_error": 0.116, "cells": 126, "mean_from_the_stack_with_no_layer": -1.317}, "r2SCAN": {"vacuum_step_hafnia_less_silica_eV": 0.509, "slab_gap_eV": 3.368, "highest_filled_state_shares": {"O": 0.95, "Si": 0.0, "Hf": 0.05, "Cs": 0.0}, "lowest_empty_state_shares": {"O": 0.66, "Si": 0.26, "Hf": 0.01, "Cs": 0.07}, "threshold_shift_V": -2.589, "largest_force_left_eV_per_angstrom": 0.104, "dopants": {"Cs": {"effective_coordination_number": 5.49, "oxygen_bond_angstrom": 3.136, "share_of_its_oxygens_on_Si": 0.5, "share_of_its_oxygens_on_Hf": 0.58}}, "Si_O_Si_bridges": 46, "oxygens_on_one_Si": 4, "O_O_bonds": 0}, "structure_from_the_learned_potentials": {"cell_angstrom": [10.5, 10.5, 29.0], "elements": "O O O O O Si O Si O O O O Si O Si O Si O Si O O O O Si O Si Si Si O Si O O O Si O Si Si O Si Si O O Si O O Si O Si O O O O O O O Si Si O O O O Si O O O O O O Si O O Si O Hf O O O O Hf Hf O O Hf O O Hf O O Hf O Hf O O O O O Hf O Hf O O O O O O O Hf O O O Hf Hf Hf O O Hf O Hf Hf O O O Hf Hf Hf O O O O O O Hf Hf Hf O O Hf O O O O O O Hf Cs O Cs Cs Cs O", "tags": "000101110101011001100000000101101110000000101101110011000101111110111101122221211211221121212222121122221221211221121212221111222112111211111212111111", "positions_angstrom": [[1.98, 3.914, 8.183], [7.871, 2.614, 8.301], [5.545, 5.747, 6.805], [5.312, 8.384, 10.731], [4.013, 0.08, 6.225], [1.147, 1.765, 12.097], [3.113, 5.415, 11.052], [1.61, 4.893, 11.562], [9.98, 6.447, 5.424], [8.23, 2.475, 13.316], [4.756, 4.007, 8.573], [6.227, 1.82, 10.312], [0.583, 4.335, 8.913], [7.221, 9.848, 9.883], [4.14, 9.132, 11.572], [0.914, 9.46, 9.163], [7.845, 2.907, 6.686], [1.236, 3.401, 12.055], [2.002, 0.011, 9.728], [8.814, 4.104, 6.165], [8.344, 1.584, 5.851], [6.611, 7.559, 8.482], [1.002, 4.284, 5.77], [5.262, 9.753, 6.841], [1.362, 9.98, 6.649], [8.335, 0.04, 6.373], [10.143, 5.045, 6.264], [8.791, 0.976, 13.383], [5.351, 8.254, 6.218], [5.476, 4.252, 12.658], [10.402, 1.118, 12.894], [2.798, 0.661, 8.477], [9.568, 4.689, 14.009], [7.432, 0.733, 10.747], [2.569, 1.412, 12.87], [9.176, 7.733, 6.062], [5.084, 4.227, 7.004], [10.095, 8.07, 7.359], [2.203, 3.553, 6.595], [0.196, 9.522, 7.714], [6.27, 3.27, 6.436], [4.989, 9.603, 8.428], [4.055, 1.613, 12.201], [9.394, 0.018, 7.628], [8.799, 1.459, 10.387], [5.168, 3.114, 9.99], [2.123, 1.965, 6.29], [3.331, 6.287, 12.439], [7.772, 0.217, 12.294], [5.561, 4.286, 11.051], [6.756, 10.362, 6.712], [8.835, 9.25, 5.444], [3.637, 7.893, 12.551], [4.66, 0.058, 12.225], [10.26, 2.956, 9.086], [2.582, 0.539, 6.878], [6.294, 7.138, 6.935], [2.912, 9.554, 10.652], [7.734, 7.048, 6.254], [4.471, 5.444, 13.232], [8.321, 4.167, 10.479], [8.152, 3.897, 14.045], [6.871, 4.653, 13.342], [1.75, 5.932, 12.876], [1.276, 1.118, 10.634], [10.331, 5.324, 7.866], [3.877, 2.313, 10.712], [0.694, 5.212, 10.285], [8.739, 2.926, 9.649], [6.396, 1.395, 15.593], [3.7, 4.014, 6.187], [6.066, 8.846, 9.363], [7.876, 3.801, 15.634], [1.739, 7.461, 22.049], [5.237, 0.778, 23.576], [10.489, 1.091, 21.75], [5.236, 3.585, 23.514], [1.723, 2.726, 19.734], [8.74, 2.21, 22.044], [3.681, 3.294, 19.268], [5.092, 10.029, 19.297], [1.737, 0.778, 23.572], [5.977, 3.05, 16.492], [8.688, 8.103, 19.835], [5.24, 8.838, 23.523], [5.24, 7.462, 22.053], [3.08, 5.112, 18.508], [4.255, 2.666, 17.471], [3.49, 10.126, 23.148], [1.827, 7.598, 19.946], [10.491, 10.128, 23.146], [3.473, 7.675, 17.785], [3.488, 1.092, 21.756], [8.739, 6.025, 23.574], [5.234, 6.024, 23.576], [6.993, 8.87, 21.571], [0.028, 9.415, 19.278], [10.489, 6.344, 21.754], [7.993, 0.647, 16.771], [5.461, 4.618, 19.269], [1.737, 6.024, 23.57], [3.488, 6.345, 21.754], [1.735, 3.585, 23.509], [6.988, 6.346, 21.761], [1.848, 10.143, 19.13], [3.482, 3.614, 21.559], [10.486, 4.874, 23.139], [5.112, 7.526, 19.926], [10.488, 8.865, 21.568], [8.31, 4.768, 19.039], [10.375, 3.49, 19.248], [3.485, 4.875, 23.14], [5.238, 2.21, 22.047], [8.83, 2.363, 19.977], [5.341, 5.095, 16.46], [6.99, 10.128, 23.152], [5.271, 2.257, 20.014], [1.738, 2.21, 22.04], [6.641, 8.818, 19.315], [1.742, 8.836, 23.518], [8.738, 3.586, 23.513], [10.484, 3.616, 21.556], [1.692, 6.544, 18.135], [4.971, 6.131, 18.107], [8.851, 6.594, 18.442], [0.076, 7.938, 17.948], [6.987, 3.619, 21.561], [6.989, 1.095, 21.762], [8.74, 8.837, 23.526], [10.322, 3.312, 17.257], [8.842, 0.267, 14.833], [6.987, 4.875, 23.145], [7.024, 3.319, 19.552], [3.432, 8.99, 19.451], [8.879, 6.383, 16.48], [8.744, 0.779, 23.573], [9.942, 4.839, 16.017], [7.117, 9.617, 17.486], [7.22, 2.275, 17.84], [6.823, 7.089, 18.15], [9.546, 0.147, 18.097], [3.498, 8.868, 21.566], [0.167, 5.478, 18.959], [8.74, 7.464, 22.054], [6.523, 7.709, 15.141], [1.151, 5.838, 16.268], [2.543, 3.426, 15.367], [0.633, 8.689, 15.148], [8.626, 6.771, 10.945], [4.876, 2.752, 13.078]]}, "structure_after_r2SCAN": {"cell_angstrom": [10.5, 10.5, 29.0], "elements": "O O O O O Si O Si O O O O Si O Si O Si O Si O O O O Si O Si Si Si O Si O O O Si O Si Si O Si Si O O Si O O Si O Si O O O O O O O Si Si O O O O Si O O O O O O Si O O Si O Hf O O O O Hf Hf O O Hf O O Hf O O Hf O Hf O O O O O Hf O Hf O O O O O O O Hf O O O Hf Hf Hf O O Hf O Hf Hf O O O Hf Hf Hf O O O O O O Hf Hf Hf O O Hf O O O O O O Hf Cs O Cs Cs Cs O", "tags": "000101110101011001100000000101101110000000101101110011000101111110111101122221211211221121212222121122221221211221121212221111222112111211111212111111", "positions_angstrom": [[1.98, 3.914, 8.183], [7.871, 2.614, 8.301], [5.545, 5.747, 6.805], [5.294, 8.387, 10.737], [4.013, 0.08, 6.225], [1.134, 1.802, 12.077], [3.072, 5.494, 11.024], [1.587, 4.941, 11.545], [9.98, 6.447, 5.424], [8.348, 2.737, 13.276], [4.756, 4.007, 8.573], [6.207, 1.849, 10.26], [0.583, 4.335, 8.913], [7.195, 9.867, 9.925], [4.128, 9.152, 11.577], [0.914, 9.46, 9.163], [7.845, 2.907, 6.686], [1.244, 3.435, 12.018], [1.993, 0.021, 9.73], [8.814, 4.104, 6.165], [8.344, 1.584, 5.851], [6.611, 7.559, 8.482], [1.002, 4.284, 5.77], [5.262, 9.753, 6.841], [1.362, 9.98, 6.649], [8.335, 0.04, 6.373], [10.143, 5.045, 6.264], [8.751, 1.196, 13.369], [5.351, 8.254, 6.218], [5.417, 4.293, 12.626], [10.369, 1.192, 12.869], [2.798, 0.661, 8.477], [9.484, 5.079, 13.86], [7.394, 0.785, 10.748], [2.538, 1.422, 12.86], [9.176, 7.733, 6.062], [5.084, 4.227, 7.004], [10.095, 8.07, 7.359], [2.203, 3.553, 6.595], [0.196, 9.522, 7.714], [6.27, 3.27, 6.436], [4.989, 9.603, 8.428], [4.026, 1.635, 12.199], [9.394, 0.018, 7.628], [8.78, 1.466, 10.366], [5.131, 3.124, 9.989], [2.123, 1.965, 6.29], [3.281, 6.328, 12.44], [7.69, 0.415, 12.334], [5.508, 4.316, 11.018], [6.756, 10.362, 6.712], [8.835, 9.25, 5.444], [3.606, 7.928, 12.554], [4.642, 0.079, 12.232], [10.26, 2.956, 9.086], [2.582, 0.539, 6.878], [6.294, 7.138, 6.935], [2.914, 9.575, 10.643], [7.734, 7.048, 6.254], [4.39, 5.445, 13.214], [8.317, 4.187, 10.441], [8.144, 4.162, 13.987], [6.809, 4.771, 13.248], [1.703, 5.963, 12.861], [1.26, 1.13, 10.622], [10.331, 5.324, 7.866], [3.849, 2.305, 10.694], [0.663, 5.229, 10.267], [8.738, 2.932, 9.641], [6.294, 1.938, 15.469], [3.7, 4.014, 6.187], [6.061, 8.846, 9.376], [7.884, 4.166, 15.568], [1.616, 8.031, 21.915], [5.113, 1.348, 23.442], [10.365, 1.662, 21.616], [5.112, 4.156, 23.38], [1.609, 3.273, 19.611], [8.616, 2.781, 21.91], [3.566, 3.839, 19.145], [4.981, 10.549, 19.155], [1.613, 1.349, 23.438], [5.87, 3.56, 16.416], [8.577, 8.604, 19.705], [5.117, 9.409, 23.389], [5.117, 8.033, 21.919], [2.982, 5.655, 18.382], [4.118, 3.178, 17.34], [3.366, 10.697, 23.014], [1.676, 8.168, 19.794], [10.367, 10.699, 23.012], [3.344, 8.206, 17.623], [3.365, 1.663, 21.622], [8.616, 6.596, 23.44], [5.111, 6.595, 23.442], [6.87, 9.441, 21.437], [-0.058, 9.89, 19.177], [10.365, 6.915, 21.62], [7.874, 1.13, 16.709], [5.374, 5.135, 19.059], [1.614, 6.595, 23.436], [3.365, 6.916, 21.62], [1.612, 4.156, 23.375], [6.865, 6.916, 21.627], [1.737, 10.649, 18.869], [3.359, 4.185, 21.425], [10.363, 5.445, 23.005], [4.982, 8.057, 19.774], [10.365, 9.436, 21.434], [8.222, 5.274, 18.884], [10.262, 4.03, 19.133], [3.361, 5.446, 23.006], [5.114, 2.781, 21.913], [8.722, 2.899, 19.847], [5.277, 5.618, 16.297], [6.867, 10.699, 23.018], [5.149, 2.816, 19.881], [1.614, 2.78, 21.906], [6.521, 9.327, 19.201], [1.619, 9.407, 23.384], [8.614, 4.157, 23.379], [10.36, 4.187, 21.422], [1.582, 7.061, 17.995], [4.866, 6.655, 17.93], [8.743, 7.103, 18.3], [-0.052, 8.442, 17.799], [6.863, 4.19, 21.427], [6.866, 1.666, 21.629], [8.617, 9.408, 23.392], [10.285, 3.825, 17.134], [8.746, 0.557, 14.838], [6.864, 5.446, 23.011], [6.92, 3.847, 19.436], [3.322, 9.523, 19.304], [8.763, 6.835, 16.34], [8.62, 1.35, 23.44], [9.88, 5.34, 15.885], [6.962, 10.116, 17.355], [7.083, 2.74, 17.76], [6.718, 7.606, 18.018], [9.407, 0.624, 18.016], [3.374, 9.439, 21.432], [0.063, 6.007, 18.82], [8.617, 8.035, 21.92], [6.564, 8.223, 15.028], [1.076, 6.348, 16.116], [2.294, 3.628, 15.347], [0.893, 9.504, 15.281], [8.579, 6.723, 11.155], [4.839, 2.79, 13.034]]}, "run_times": ["melt and quench of 2 cells with the learned potential PET-MAD, 64 runs (150 atoms): 2,106 to 4,467 s each on 4 vCPUs (AMD EPYC, Intel Xeon).", "r²SCAN relaxation, 127 runs (150 atoms): 109 to 1,030 s each on 16 vCPUs (AMD EPYC, Intel Xeon).", "HSE06 single point, 4 runs (150 atoms): 405 to 669 s each on 16 vCPUs (AMD EPYC, Intel Xeon)."]}